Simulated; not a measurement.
{"formula": "Ba3MgTa2O9", "space_group": "P-3m1", "property": "surface energy and band edges", "of": {"face": "(0 1 -1 2)", "termination": "half a plane of O, with BaTaO at 0.52 Å beneath it as cut"}, "method": {"name": "r²SCAN on a slab, with HSE06 for the band edges that are marked so", "program": "dft", "known_error": "In our tests on ten faces, ionisation energies were on average 0.4 eV off in HSE06 and 0.8 in r²SCAN, and up to 1.1 and 1.7 too low (MgO), and seven faces' affinities 0.3 and 0.4 eV off on average, and up to 0.9 and 1.2; the surface energy is untested."}, "notes": ["The cut leaves half of one plane on each side, and a face that ends in a whole plane can have very different values.", "The cut breaks 25.4 Ba–O (2.88 to 2.91 Å), 5.6 Ta–O (2.09 Å) and 2.8 Mg–O (2.12 Å) bonds per nm², for the two new faces together.", "The slab is bare and stoichiometric. A learned potential (PET-OMat) chose its cut and starting positions, from which r²SCAN relaxed it, with its middle held. A reconstruction may have been missed.", "The values leave out spin–orbit coupling.", "The remaining notes are on the crystal's structure and ground state.", "In a wide-gap oxide of Ti, V, Nb, Ta, Mo or W, the gap in r²SCAN is typically 0 to 15% below the measured edge of absorption, by our tests."], "caution": "Some of these results are doubtful; see the notes after them.", "structure": {"cell": {"a": 5.781, "c": 7.103}, "sites": [["Ba", "1a", 0, 0, 0], ["Ba", "2d", "1/3", "2/3", 0.3363], ["Mg", "1b", 0, 0, 0.5], ["Ta", "2d", "1/3", "2/3", 0.823], ["O", "3e", 0.5, 0, 0], ["O", "6i", 0.1719, 0.8281, 0.6752]], "relaxed_in": "r²SCAN", "starting_structure": "a measured one from the Crystallography Open Database", "slab": {"atoms": 90, "thickness_A": 17.4, "surface_cell": {"a": 5.78, "b": 12.28, "gamma": 90.0}}}, "values": {"surface_energy_J_per_m2": 1.02, "ionisation_energy_eV": 5.76, "electron_affinity_eV": 1.87, "ionisation_energy_hse06_eV": 6.47, "electron_affinity_hse06_eV": 1.59, "gap_at_face_eV": 3.89, "tensile_surface_stress_averaged_over_directions_N_per_m": 0.8, "outer_atoms_move_out_from_slab_middle_A": {"O": 0.38}}, "ground_state": {"method": "r²SCAN", "program": "dft", "energy_above_hull_meV_per_atom": 0, "magnetic_order": "none"}, "notes_on_the_results": {"notes": ["Relaxing moves O atoms by up to 1.5 Å, so the values are of a face that has rearranged, and may no longer end as it was cut."]}, "run_times": {"this_property": ["The learned potential PET-OMat, first guess at the structure, which DFT may not use (15 atoms): 10 s on 4 vCPUs (Intel Xeon).", "The learned potential PET-OMat, screening and relaxations of candidate slabs, 3 runs (at most 128 atoms): from 54 s (1 face) to 6.6 min (12 faces) on 16 vCPUs, summing to 9.4 min.", "r²SCAN relaxation in a fixed cell, 2 runs (60 atoms, 6 k-points, cell with vacuum): 2.4 min (6 steps) and 2.6 min (5 steps) on 4 vCPUs (Intel Xeon).", "r²SCAN relaxation in a fixed cell (90 atoms, 6 k-points, cell with vacuum, 7 steps): 6 s on one H100 GPU.", "r²SCAN single point, 4 runs: from 13 s (30 atoms, 32 k-points) to 6.2 min (60 atoms, 8 k-points, cell with vacuum) on 4 vCPUs, summing to 7.9 min.", "r²SCAN single point (30 atoms, 30 k-points): 10 s on 16 vCPUs (Intel Xeon).", "r²SCAN single point (90 atoms, 6 k-points, cell with vacuum): 4 s on one H100 GPU.", "r²SCAN relaxation in a fixed cell, 3 runs (6 k-points, cell with vacuum): from 82 s (90 atoms, 6 steps) to 2.9 min (120 atoms, 8 steps) on 16 vCPUs (Intel Xeon), summing to 6.4 min.", "r²SCAN single point, 6 runs (cell with vacuum): from 23 s (60 atoms, 6 k-points) to 2.3 min (120 atoms, 6 k-points) on 16 vCPUs, summing to 5.8 min.", "r²SCAN single point (60 atoms, 3 k-points, cell with vacuum): 75 s on 4 vCPUs (Intel Xeon).", "r²SCAN single point with band energies, 3 runs (cell with vacuum): from 3.0 min (90 atoms, 8 k-points, bands at 18 k-points) to 5.3 min (120 atoms, 6 k-points, bands at 17 k-points) on 16 vCPUs (Intel Xeon), summing to 11 min.", "r²SCAN single point with band energies (15 atoms, 36 k-points, bands at 1 k-point): 11 s on 4 vCPUs (Intel Xeon).", "HSE06 single point with band energies (15 atoms, 36 k-points, bands at 1 k-point): 29 s on 16 vCPUs (Intel Xeon).", "HSE06 single point, 3 runs (cell with vacuum): from 1.8 min (60 atoms, 6 k-points) to 4.5 min (90 atoms, 4 k-points) on 16 vCPUs (Intel Xeon), summing to 8.4 min.", "Together these used 12 vCPU-hours and 11 s of an H100.", "These runs were for 3 cuts of its faces together."]}}